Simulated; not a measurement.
{"property": "migration barrier of a dopant or an impurity", "host": "Ag", "host_structure": "fcc", "guest": "Mo", "defect": "Mo on a site of Ag, paired with a vacancy of Ag", "definition": "The highest point of the lowest path that was found on which the guest can travel without end in at least one direction, counted from the defect's lowest form (a form is a relaxed local minimum). As for diffusion in equilibrium, the path needn't pass through that form, though a guest that starts there has to get out of it first. Only paths on which the vacancy stays within 4.2 Å of the guest's site count, so the path has any way that the vacancy needs round the guest as well as their exchange. It leaves out the energy to form the vacancy.", "method": "Plane-wave PAW DFT in our DFT code, on the host's r²SCAN lattice, with the supercell fixed and all atoms free. Forms were relaxed from many starts and joined by climbing-image elastic bands, in r²SCAN at 420 eV, in 108 sites with 2×2×2 k-points. In all it took 7 relaxations and 7 bands in r²SCAN. r²SCAN's barrier is from single points on the deciding structures, at 520 eV with 4×4×4 k-points. The moments were free, from one start in which none was reversed. There is no zero-point, thermal, spin–orbit or added dispersion term.", "known_errors": "r²SCAN missed 10 measured activation energies of solutes in Cu and Al by 0.23 eV on average (at worst 0.56 too low). No other host was checked. The search can miss a lower form or path. A second one, with other random starts and twice the effort, moved 3 of 97 barriers by over 0.1 eV. VASP, on the same structures, came within 0.02 eV of 18 r²SCAN barriers of closed-shell defects in hosts with a gap, on average, and 0.11 at worst.", "migration_barrier_eV": {"r2SCAN": 0.81}, "r2SCAN_barrier_is_for_travel": "in all three dimensions", "highest_hop_in_which_the_guest_moves": {"top_over_the_lowest_form_eV": {"r2SCAN": 0.81}, "top_over_its_own_lower_end_in_r2SCAN_as_relaxed_eV": 0.7}, "diffusion_by_thermal_vacancies": {"about": "The activation energy is the formation energy, less the binding (positive if they attract), plus the migration barrier, all in r²SCAN.", "r2SCAN_vacancy_formation_eV": 0.86, "r2SCAN_binding_of_the_lowest_pair_eV": 0.01, "r2SCAN_activation_energy_eV": 1.66}, "directions": {"about": "These are r²SCAN's as relaxed, and those by extent count from form A. Directions and planes are in the conventional cell, and stand for their equivalents, which together may span more dimensions than one path does. All but the lowest had a lighter search, and so are upper bounds.", "r2SCAN_barriers_by_extent_of_travel_eV": {"in all three dimensions": 0.8}}, "path": {"about": "Structures and energies here are r²SCAN's as relaxed, before the final single points, and energies count from form A. A letter stands for all of a form's copies by symmetry, and a hop may be taken either way. Up to five of the lowest forms are listed, with those on the path. Other atoms than those named may lie well off their sites.", "forms": {"A": {"r2SCAN_energy_eV": 0.0, "is": "Mo on a site of Ag, with a site of Ag empty 4.1 Å from its own. Nearest to the guest are 12 Ag at 2.90 to 2.91 Å."}, "B": {"r2SCAN_energy_eV": 0.11, "is": "Mo on a site of Ag, with a site of Ag empty 2.9 Å from its own. Nearest to the guest are 11 Ag at 2.88 to 2.95 Å."}}, "hops": [{"hop": 1, "between": ["B", "A"], "largest_moves": "Ag by 2.8 Å", "r2SCAN_energies_along_it_eV": [0.11, 0.21, 0.43, 0.6, 0.57, 0.37, 0.11, 0.0]}, {"hop": 2, "between": ["B", "B"], "largest_moves": "Mo by 2.8 Å", "r2SCAN_energies_along_it_eV": [0.11, 0.24, 0.52, 0.8, 0.69, 0.52, 0.22, 0.11], "is_the_highest": true}], "a_sequence_of_hops_that_repeats": [1, 2, 1], "at_the_highest_saddle": "Nearest to the guest are 4 Ag at 2.73 Å and 4 Ag at 3.11 Å."}, "r2SCAN_as_relaxed_by_sites_in_the_supercell_eV": {"108": 0.8}, "structures": {"about": "The cells are the host's r²SCAN ones. The atoms are those within 4.5 Å of the guest, in Å from it, as r²SCAN relaxed them. The saddle needn't lie beside the lowest form.", "space_group": "Fm-3m (225)", "conventional_cell_ang": [[4.104, 0.0, 0.0], [0.0, 4.104, 0.0], [0.0, 0.0, 4.104]], "supercell_ang": [[0.0, -12.311, 0.0], [-12.311, 0.0, 0.0], [0.0, 0.0, -12.311]], "lowest_form": ["Mo 0.00 0.00 0.00", "Ag -0.01 -2.05 -2.05", "Ag -0.01 -2.05 2.05", "Ag -0.01 2.05 -2.05", "Ag -0.01 2.05 2.05", "Ag -2.08 -2.03 0.00", "Ag -2.08 0.00 -2.03", "Ag -2.08 2.03 0.00", "Ag -2.08 0.00 2.03", "Ag 2.06 0.00 -2.06", "Ag 2.06 -2.06 0.00", "Ag 2.06 0.00 2.06", "Ag 2.06 2.06 0.00", "Ag 0.00 -4.10 0.00", "Ag 0.00 0.00 -4.11", "Ag 0.00 0.00 4.11", "Ag 0.00 4.11 0.00", "Ag 4.12 0.00 0.00"], "highest_saddle": ["Mo 0.00 0.00 0.00", "Ag -1.08 -1.08 -2.27", "Ag 1.08 1.08 -2.27", "Ag 1.08 1.08 2.27", "Ag -1.08 -1.08 2.27", "Ag 0.97 2.96 0.00", "Ag 2.96 0.97 0.00", "Ag -2.96 -0.97 0.00", "Ag -0.97 -2.96 0.00", "Ag -1.01 3.02 2.04", "Ag 3.02 -1.01 2.04", "Ag -1.01 3.02 -2.04", "Ag 3.02 -1.01 -2.04", "Ag -3.02 1.01 2.04", "Ag -3.02 1.01 -2.04", "Ag 1.01 -3.02 2.04", "Ag 1.01 -3.02 -2.04", "Ag -3.03 3.02 0.00", "Ag 3.02 -3.03 0.00", "Ag -1.05 1.05 4.17", "Ag 1.05 -1.05 4.17", "Ag -1.05 1.05 -4.17", "Ag 1.05 -1.05 -4.17"]}, "warnings_in_any_run_including_those_set_aside": {"cutoff_below_recommended": "The cutoff of 420 eV is below the recommended 500 eV."}, "run_times": ["a stretch of the search, which is many r²SCAN relaxations and elastic bands, in our DFT code, 2 runs (107 atoms): 837 to 7,140 s each on 32 vCPUs (Intel Xeon).", "r²SCAN single point, at the higher cutoff and on the finer mesh, in our DFT code, 4 runs (107 atoms): 395 to 680 s each on 32 vCPUs (AMD EPYC, Intel Xeon).", "r²SCAN relaxation and single point of a cell without the pair, in our DFT code, 2 runs (107 to 108 atoms): 594 to 624 s each on 16 vCPUs (AMD EPYC).", "r²SCAN relaxation and single point of a cell without the pair, in our DFT code (108 atoms): 645 s on 32 vCPUs (AMD EPYC)."]}